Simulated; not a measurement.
{"formula": "Y2Pd4CuGa3", "space_group": "P-4m2", "property": "orbital make-up of the electronic states", "method": {"name": "r²SCAN, with Löwdin's projections of the states", "program": "our DFT code", "known_error": "In our tests on 61 crystals, our DFT code and VASP agreed within 0.05 eV on a centre and 1 point on a share nine times in ten, but another choice of orbitals often changes a share by 10 to 60% of itself, and typically moves a centre by 0.1 eV, or by 0.3 for an early metal's d and 0.7 for a metal's p."}, "notes": ["Our DFT code projects the states on free atoms' orbitals, made orthogonal by Löwdin's method, and our own script averages over energy, so counts and shares are approximate.", "A shell's centre is the mean energy of the middle 80% of its filled states, over all its element's atoms, and its marks are the means around their 10% and 90% points. Its count includes its share of the bonds, so a formally empty shell has one too.", "Energies are from the Fermi level, and states are counted down to −12 eV, or −17 for Y 4d, Ga 4s and Ga 4p. A shell may have gaps between its marks, so its centre is a mean and needn't be a level. Weight in a distant band can pull a mark far out, and the centre too.", "Densities of states are of both spins, and are converged to about 5%, except beside narrow peaks and in dips. Those at the Fermi level are averaged over about 0.1 eV, so beside a steep edge they take in its tail.", "The rest of the states lies in shells that aren't named, such as most elements' outer s, or in no orbital, as between the atoms. Most metals' empty p shells aren't projected on, so their neighbours' counts and shares take in part of that weight.", "The d shell of Y is wide enough to take in part of the neighbours' states, so its weight in the filled states and at the Fermi level can be too high."], "values": {"filled_shells": {"Y 4d": {"electrons_per_atom": 1.9, "centre_eV": -2.61, "lower_mark_eV": -6.4, "upper_mark_eV": -0.3}, "Pd 4d": {"electrons_per_atom": 9.3, "centre_eV": -3.65, "lower_mark_eV": -5.0, "upper_mark_eV": -2.2}, "Cu 3d": {"electrons_per_atom": 9.7, "centre_eV": -2.82, "lower_mark_eV": -4.2, "upper_mark_eV": -1.9}, "Ga 4s": {"electrons_per_atom": 1.2, "centre_eV": -6.85, "lower_mark_eV": -8.5, "upper_mark_eV": -1.7}, "Ga 4p": {"electrons_per_atom": 2.3, "centre_eV": -3.07, "lower_mark_eV": -5.4, "upper_mark_eV": -0.5}}, "states_at_the_fermi_level_per_eV_per_atom": 0.47, "mean_states_per_eV_per_atom_in_ranges_from_the_fermi_level": {"−1.5 to 0 eV": 0.4, "−0.3 to 0 eV": 0.41, "0 to 0.3 eV": 0.55, "0 to 1.5 eV": 0.55}, "shares_at_the_fermi_level_percent": {"Y 4d": 33, "Ga 4p": 31, "Pd 4d": 16, "Ga 4s": 3, "Cu 3d": 2, "the rest": 15}, "states_at_the_fermi_level_per_eV_per_atom_of_its_element": {"Y 4d": 0.78, "Pd 4d": 0.18, "Cu 3d": 0.11, "Ga 4s": 0.044, "Ga 4p": 0.47}}, "structure": {"cell": {"a": 4.025, "c": 11.067}, "sites": [["Y", "2g", 0, 0.5, 0.2618], ["Pd", "1a", 0, 0, 0], ["Pd", "1b", 0.5, 0.5, 0], ["Pd", "2g", 0, 0.5, 0.6427], ["Cu", "1c", 0.5, 0.5, 0.5], ["Ga", "1d", 0, 0, 0.5], ["Ga", "2g", 0, 0.5, 0.8654]], "relaxed_in": "r²SCAN", "starting_structure": "a calculated one from the Alexandria database"}, "ground_state": {"method": "r²SCAN", "program": "our DFT code", "energy_above_hull_meV_per_atom": 41, "magnetic_order": "none"}, "notes_on_the_results": {"notes": ["Within 1.5 eV of the Fermi level the density of states, per eV and atom and averaged over about 0.1 eV, is highest (0.67) at +0.65 eV. Within 1.5 eV of the Fermi level it is lowest (0.33) at −1.20 eV."]}, "run_times": {"this_property": ["Our DFT code, r²SCAN single point with density of states (10 atoms, 324 k-points, 1,536-point k-mesh for the density of states): 36 s on 16 vCPUs (AMD EPYC)."]}}